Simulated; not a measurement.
{"formula": "Sc2Ir5ZnB2", "space_group": "P4/mbm", "property": "Bader charges", "method": {"name": "r²SCAN, with Bader's analysis of the density", "program": "our DFT code", "known_error": "In our tests on over 100 crystals, our DFT code's and VASP's mean charges of an element differed by 0.01 e in the median, and by about 0.3 e at most, in perchlorates, where our DFT code's match a calculation with all the electrons."}, "notes": ["Sites are numbered by element in the order of the structure's list, and are given only where an element's atoms differ by 0.05 e or more.", "A Bader charge is not an oxidation state: in a salt it's usually smaller, and in an alloy it also counts how the atoms share the space.", "Our own script averages the atoms' charges, and gives any maximum of the density on a bond between two like atoms of a non-metal or metalloid to those atoms.", "Electrons between the atoms, as in an electride, count as an atom's unless the density has a maximum there.", "The values leave out spin–orbit coupling."], "values": {"mean_charges_e": {"Sc": 1.68, "Ir": -0.81, "Zn": 0.47, "B": 0.11}, "charges_of_unlike_sites_e": {"Ir1": -0.7, "Ir2": -0.84}, "mean_basin_volumes_Å3": {"Sc": 9.3, "Ir": 18.2, "Zn": 10.2, "B": 6.4}}, "structure": {"cell": {"a": 9.399, "c": 3.004}, "sites": [["Sc", "4g", 0.1772, 0.6772, 0], ["Ir", "2c", 0, 0.5, 0.5], ["Ir", "8j", 0.069, 0.2168, 0.5], ["Zn", "2a", 0, 0, 0], ["B", "4g", 0.3738, 0.8738, 0]], "relaxed_in": "r²SCAN", "starting_structure": "a calculated one from the Alexandria database"}, "ground_state": {"method": "r²SCAN", "program": "our DFT code", "energy_above_hull_meV_per_atom": 0, "magnetic_order": "none"}, "run_times": {"this_property": ["Our DFT code, r²SCAN single point with Bader charges (20 atoms, 324 k-points): 43 s on 16 vCPUs (Intel Xeon)."]}}